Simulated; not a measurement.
{"formula": "Mg3P2", "space_group": "Ia-3", "property": "lattice thermal conductivity", "of": {"temperature_K": 600}, "method": {"name": "the phonons' Boltzmann equation with three-phonon, four-phonon and isotope scattering, and wave-like tunnelling between branches, on forces from r²SCAN", "program": "The DFT code, phono3py 4.13 and FourPhonon 1.3, with our own scripts for the force constants and the isotopes' scattering", "known_error": "In our test of r²SCAN near 300 K on 44 crystals that are bonded in three dimensions, it lay typically 13% above single crystals' measured values and 50% above polycrystals', and one in ten was off by a factor of 2. Our tests used an earlier version of our scripts."}, "notes": ["The conductivity is a mean over directions, for the perfect lattice as it is at 0 K, whether or not that survives to this temperature.", "The force constants were fitted to the forces in 36 randomly displaced supercells, with Born charges found by perturbation theory with r²SCAN.", "The strongest bonds set the cubic forces' share, which says little of a loosely held atom.", "The carriers' medians are weighted by the heat that each mode carries, and that of the free path needn't be the product of the other two. These medians follow whichever modes still carry the heat, so more scattering can raise them.", "Branches are counted from the lowest at each wavevector.", "The phonons' mesh has 125 wavevectors, and a listed mode's share of the heat is that of all its equivalent wavevectors together. The modes nearest Γ also stand for the longer waves that the mesh misses, so their shares, and those of the lowest frequencies, depend on the mesh.", "Tunnelling between branches is in the conductivity, and is left out of the shares of the heat and of the medians.", "The grains' walls are taken to scatter every phonon.", "An element's sites are numbered in the order in which the structure lists them.", "Wavevectors q are in the reciprocal axes of the conventional cell.", "The remaining notes are on the crystal's structure and ground state.", "The gap in r²SCAN is typically 20 to 30% too narrow, by our tests."], "values": {"conductivity_W_per_m_K": 3.6, "isotopically_pure_conductivity_W_per_m_K": 3.6, "conductivity_in_100_nm_grains_W_per_m_K": 2.6, "frequency_below_which_heat_is_carried_in_100_nm_grains_cm-1": {"50%": 72, "90%": 162}, "percent_of_heat_by_the_lowest_three_branches_in_100_nm_grains": 62, "lattice_thermal_diffusivity_mm2_per_s": 1.9, "isochoric_heat_capacity_MJ_per_m3_K": 1.85, "heat_carriers": {"median_free_path_nm": 37, "median_speed_km_per_s": 3.5, "median_lifetime_ps": 8.7, "percent_of_heat_capacity_that_carries_half_the_heat": 0.5}, "frequency_below_which_heat_is_carried_cm-1": {"50%": 56, "90%": 136}, "percent_of_heat_by_frequency_cm-1": {"0 to 40": 25, "40 to 60": 31, "60 to 80": 14, "80 to 100": 13, "100 to 120": 4, "120 to 140": 3, "140 to 160": 3, "160 to 180": 1, "180 to 200": 1, "over 200": 5}, "percent_of_heat_by_branch": {"1": 30, "2": 21, "3": 22, "4": 2, "5": 1, "6": 5, "7 to 120": 19}, "modes_that_carry_the_most_heat": [{"branch": 1, "at": "q = (1/5, 1/5, 0)", "equivalent_wavevectors": 12, "frequency_cm-1": 28, "speed_km_per_s": 3.5, "lifetime_ps": 44, "percent_of_heat": 15.1}, {"branch": 3, "at": "q = (1/5, 1/5, 0)", "equivalent_wavevectors": 12, "frequency_cm-1": 57, "speed_km_per_s": 7.0, "lifetime_ps": 11, "percent_of_heat": 14.5}, {"branch": 2, "at": "q = (1/5, 1/5, 0)", "equivalent_wavevectors": 12, "frequency_cm-1": 35, "speed_km_per_s": 4.4, "lifetime_ps": 17, "percent_of_heat": 9.5}, {"branch": 1, "at": "q = (2/5, 1/5, 1/5)", "equivalent_wavevectors": 24, "frequency_cm-1": 52, "speed_km_per_s": 3.7, "lifetime_ps": 10, "percent_of_heat": 6.0}, {"branch": 6, "at": "q = (2/5, 1/5, 1/5)", "equivalent_wavevectors": 24, "frequency_cm-1": 97, "speed_km_per_s": 4.7, "lifetime_ps": 4.6, "percent_of_heat": 4.2}, {"branch": 2, "at": "q = (2/5, 1/5, 1/5)", "equivalent_wavevectors": 24, "frequency_cm-1": 54, "speed_km_per_s": 3.5, "lifetime_ps": 8.0, "percent_of_heat": 4.1}, {"branch": 3, "at": "q = (2/5, 0, 0)", "equivalent_wavevectors": 6, "frequency_cm-1": 75, "speed_km_per_s": 6.5, "lifetime_ps": 7.6, "percent_of_heat": 3.8}, {"branch": 1, "at": "q = (2/5, 2/5, 0)", "equivalent_wavevectors": 12, "frequency_cm-1": 55, "speed_km_per_s": 3.2, "lifetime_ps": 12, "percent_of_heat": 2.3}], "heat_capacity_weighted_anharmonic_linewidth_percent_of_frequency": 2.5, "cubic_forces_at_classical_thermal_displacements_percent_of_harmonic": 27, "four_phonon_percent_of_heat_carrying_phonons_scattering": 7, "tunnelling_percent_of_conductivity": 18}, "structure": {"cell": {"a": 12.011}, "sites": [["Mg", "48e", 0.1038, 0.1362, 0.6299], ["P", "8a", 0, 0, 0], ["P", "24d", 0.2737, 0, 0.25]], "relaxed_in": "r²SCAN", "starting_structure": "a measured one from the Crystallography Open Database"}, "ground_state": {"method": "r²SCAN", "program": "dft", "energy_above_hull_meV_per_atom": 0, "magnetic_order": "none"}, "notes_on_the_results": {"notes": ["The isotopes' scattering is by Tamura's formula, with each atom's density of modes from our own sum over 8,333 wavevectors, in place of phono3py's widths. The Boltzmann equation's time includes two further solutions that were made as checks.", "The conductivity may not be converged, since in the relaxation-time approximation it changes by 10% between a coarser mesh of phonons and this one.", "The conductivity would be 7% higher without four-phonon scattering, and unchanged in the relaxation-time approximation.", "Our own correction for the longest sound waves, which phono3py's mesh samples poorly, gives 16% of the conductivity.", "Tunnelling isn't calculated again for the mean values without four-phonon scattering, with one isotope of each element and in grains, but is held at 0.65 W/(m K).", "By the fitted force constants, the lowest optical mode at Γ is 103 cm⁻¹, with 56% of its kinetic energy on P (45% on P1 and 11% on P2) and 44% on Mg; and the lowest mode of the waves that double the cell, at N, is 67 cm⁻¹, moving the atoms mostly across the wavevector, with 53% of its kinetic energy on Mg and 47% on P (34% on P2 and 14% on P1).", "A separate calculation of its harmonic spectrum, by frozen waves, found no imaginary mode at its own wavevectors."]}, "run_times": {"this_property": ["Drawing of randomly displaced supercells: 3 s on 4 vCPUs (AMD EPYC).", "r²SCAN single point, 40 runs: from 12 s (120 atoms, 2 k-points) to 74 s (200 atoms, 2×2×2 k-mesh) on 16 vCPUs (AMD EPYC), summing to 20 min.", "r²SCAN DFPT permittivity and Born charges with their ground state (40 atoms, 3×3×3 k-mesh, further k-points of its own for the field's response): 58 s on 16 vCPUs (AMD EPYC).", "phono3py and FourPhonon, phonon Boltzmann transport with three-phonon scattering and randomly sampled four-phonon processes, after a fit of force constants to given forces (40 atoms, 125 three-phonon q-points): 5.6 min on 16 vCPUs (Intel Xeon).", "Together these used 7.2 vCPU-hours."]}}